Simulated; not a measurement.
{"material": "amorphous SiO₂/largely crystalline HfO₂ with an oxide layer of Sn, at 3.6×10¹⁴ cations/cm²", "family": "thinner and thicker dipole layers between amorphous silica and largely crystalline hafnia", "design": {"dopant": "Sn", "codopant": null, "share": 50, "cations": 4}, "added_cations_1e14_per_cm2": {"Sn": 3.63}, "method": "Learned potentials made this structure. NEP89 quenched the two films, and PET-MAD relaxed them, and then, with every mass set to 25 u, melted the middle of the stack at 5000 K, held it at 3200 K for 4.5 ps, cooled it to 1400 K in 9 ps and then to 100 K, and relaxed it. r²SCAN at 500 eV (PAW, Γ point, dipole correction) then relaxed it for up to 12 steps, towards 0.12 eV/Å. Atoms tagged 0 stayed where the potentials put them, and those tagged 2 moved as one body. The undoped stacks' and crystalline oxides' values were calculated beforehand in the DFT code, with the same PAW files. A threshold shift is the vacuum step of a blank, which is the same stack with a layer of HfO₂, less this stack's. The blank's layer has as many cations as this one. What HSE06 adds to the blank is taken from a blank with eight. No cell was tested for whether bonds still join the silica to the hafnia.", "check_against_measurements": "At this dose the method failed its check. With La, Al and Y, mean shifts from the blank were 0.165 V off, where predicting no shift gives 0.166, though the three came out in the measured order. From the stack with no layer, which wasn't the check's zero, they were 0.05 V off. The measured values were interpolated or scaled from other doses, and the other elements and quantities are unchecked at this one. No measured shift was compared for Sn.", "limits": "There is no silicon channel, gate metal or fixed charge, and the layer was put at the interface by hand. The potentials have no explicit long-range electrostatics. PET-MAD's energies favour large dipoles more than r²SCAN's do, so it probably exaggerates differences between layers. The slab's free faces can set its gap. The melt's height is fixed by an assumed volume for each oxide, which the added thickness mostly repeats.", "note": "This is one small glass. Its step scatters from glass to glass by 0.6 to 1.2 V, depending on the layer, so only the mean of many is a prediction. A state's shares are as the DFT code divides it among the atoms, and another division would give other shares.", "zero_of_the_shifts": "The blank only adds HfO₂ to HfO₂, which should shift nothing, yet its vacuum step lies 0.21 ± 0.05 V from that of the stack with no layer, for an unknown cause. So the zero of these shifts is unsure by about that much, and those from the blank were mostly more negative than the measured ones. This layer's mean shift is negative from the blank and positive from the stack with no layer, so the calculation doesn't show which way it moves a threshold.", "threshold_shift_of_all_cells_V": {"mean": -0.082, "standard_error": 0.066, "cells": 118, "mean_from_the_stack_with_no_layer": 0.111}, "r2SCAN": {"vacuum_step_hafnia_less_silica_eV": -0.75, "slab_gap_eV": 3.39, "highest_filled_state_shares": {"O": 0.57, "Si": 0.01, "Hf": 0.03, "Sn": 0.4}, "lowest_empty_state_shares": {"O": 0.56, "Si": 0.03, "Hf": 0.09, "Sn": 0.31}, "threshold_shift_V": -0.982, "largest_force_left_eV_per_angstrom": 0.061, "dopants": {"Sn": {"effective_coordination_number": 4.68, "oxygen_bond_angstrom": 2.077, "share_of_its_oxygens_on_Si": 0.42, "share_of_its_oxygens_on_Hf": 0.79}}, "Si_O_Si_bridges": 41, "oxygens_on_one_Si": 13, "O_O_bonds": 1}, "structure_from_the_learned_potentials": {"cell_angstrom": [10.5, 10.5, 28.0], "elements": "O O O O Si O O Si Si Si O O Si O O O O Si Si O O O O O Si Si O Si O O O O O Si Si Si O Si Si Si Si O O O O O O Si O O O O O O O O O O Si Si Si O O Si O O Si O O O Si O O O O O Hf O O Hf O O O O Hf O O O O O O O Hf O Hf O Hf O O Hf O O Hf Hf Hf Hf O Hf Hf O O Hf O O Hf O O O O O O Hf Hf O Hf O O O O O Hf Hf Hf O O Hf O Hf O O Hf O O O O Sn O O Sn O O Sn O O Sn O", "tags": "101101000001100010010001011001010111111110001101100101011110111010010001211112222122122111112211122211121112211212122121211121121212222212211222111111111111", "positions_angstrom": [[1.148, 6.138, 10.952], [8.428, 9.501, 7.596], [1.177, 2.596, 9.865], [9.385, 5.535, 12.227], [6.46, 1.243, 6.119], [9.45, 8.946, 12.038], [7.334, 5.438, 5.836], [0.918, 10.482, 6.633], [5.293, 10.36, 8.364], [8.407, 6.592, 6.295], [3.147, 2.494, 6.202], [7.04, 6.23, 11.183], [9.142, 8.946, 10.485], [2.041, 4.934, 6.172], [6.105, 4.55, 8.086], [6.341, 0.931, 7.712], [4.986, 10.281, 9.941], [0.314, 2.493, 8.446], [7.405, 8.448, 8.291], [2.839, 8.701, 9.706], [0.814, 1.424, 7.356], [8.409, 8.034, 5.464], [5.873, 8.886, 7.903], [4.728, 5.371, 10.122], [0.693, 5.272, 7.04], [4.112, 9.123, 10.702], [7.352, 1.423, 10.756], [3.574, 0.929, 6.248], [9.287, 2.164, 8.839], [5.356, 2.862, 10.002], [3.861, 0.274, 7.723], [3.77, 9.657, 12.174], [2.281, 0.068, 5.735], [1.345, 9.274, 9.444], [0.519, 5.507, 12.345], [8.36, 5.346, 10.99], [4.824, 5.978, 12.653], [0.301, 6.433, 9.636], [8.868, 1.406, 10.22], [7.625, 6.265, 15.257], [3.384, 9.533, 13.765], [7.872, 6.982, 7.787], [10.147, 10.115, 5.685], [5.003, 0.852, 5.449], [9.2, 10.395, 9.842], [0.008, 8.114, 9.728], [0.218, 3.897, 7.705], [6.585, 2.824, 11.095], [1.606, 1.54, 12.582], [9.927, 5.966, 6.269], [1.153, 6.205, 8.268], [9.735, 0.012, 14.384], [7.592, 0.254, 5.459], [1.75, 9.37, 13.734], [3.555, 4.084, 8.213], [7.819, 3.852, 10.712], [5.053, 7.84, 10.793], [6.094, 3.034, 12.584], [0.85, 2.513, 11.484], [6.264, 4.364, 6.454], [5.41, 6.339, 11.222], [1.08, 10.232, 10.68], [9.336, 5.756, 9.706], [4.898, 4.13, 9.126], [9.853, 1.783, 11.508], [6.743, 2.852, 6.004], [3.355, 4.049, 6.587], [0.918, 3.935, 12.208], [0.94, 9.397, 7.837], [4.732, 4.597, 5.899], [8.635, 9.6, 5.986], [7.764, 8.379, 9.88], [4.547, 9.47, 20.735], [7.229, 5.181, 14.146], [3.301, 0.692, 18.856], [2.495, 6.596, 16.476], [4.698, 4.003, 17.221], [7.316, 0.724, 22.495], [2.018, 9.468, 20.529], [0.776, 2.47, 22.117], [7.315, 7.726, 22.507], [8.286, 10.039, 16.544], [7.315, 4.219, 22.501], [4.872, 4.224, 22.544], [4.646, 0.547, 17.248], [4.872, 7.718, 22.546], [4.551, 2.472, 20.73], [7.95, 7.702, 18.832], [8.535, 0.729, 18.934], [8.527, 4.256, 18.882], [3.255, 4.288, 18.741], [0.937, 1.799, 15.446], [6.021, 2.471, 22.124], [9.794, 9.47, 20.738], [4.52, 7.682, 16.35], [7.91, 5.441, 16.688], [7.313, 2.355, 18.342], [4.874, 0.723, 22.546], [7.267, 5.979, 20.546], [6.019, 9.47, 22.127], [0.831, 3.961, 18.213], [2.803, 7.717, 18.911], [10.02, 0.71, 16.365], [0.77, 5.971, 22.12], [2.011, 2.413, 18.382], [1.908, 9.506, 18.318], [10.473, 8.912, 18.11], [3.433, 7.72, 21.015], [6.015, 5.971, 22.127], [8.977, 7.231, 15.03], [6.044, 0.704, 18.682], [8.68, 7.722, 21.028], [3.303, 9.464, 16.877], [7.265, 9.472, 20.542], [7.003, 5.916, 18.487], [4.55, 5.972, 20.727], [10.128, 4.224, 22.548], [6.484, 7.373, 15.588], [2.069, 7.724, 22.493], [6.081, 4.024, 18.654], [9.796, 5.974, 20.734], [1.904, 5.961, 18.328], [7.404, 9.598, 18.332], [4.118, 8.327, 14.502], [3.436, 4.222, 21.012], [0.491, 9.081, 16.719], [3.563, 3.528, 13.75], [2.022, 2.473, 20.529], [5.851, 2.305, 16.787], [2.069, 4.218, 22.486], [0.528, 6.691, 15.492], [3.438, 0.721, 21.012], [8.684, 4.223, 21.027], [10.129, 0.722, 22.546], [9.798, 2.474, 20.734], [0.774, 9.468, 22.119], [0.101, 6.282, 17.563], [8.686, 0.722, 21.024], [2.069, 0.718, 22.483], [3.315, 2.393, 16.783], [0.361, 10.29, 12.743], [2.019, 5.977, 20.533], [10.127, 7.719, 22.551], [7.271, 2.476, 20.54], [3.753, 0.45, 14.555], [2.586, 2.081, 14.486], [8.922, 2.442, 16.9], [1.044, 6.352, 13.58], [9.666, 4.365, 17.168], [5.194, 6.326, 17.824], [10.485, 4.828, 15.437], [7.826, 9.227, 14.615], [4.851, 5.07, 15.613], [5.713, 9.255, 17.171], [5.349, 4.468, 13.78], [0.834, 0.886, 17.994]]}, "structure_after_r2SCAN": {"cell_angstrom": [10.5, 10.5, 28.0], "elements": "O O O O Si O O Si Si Si O O Si O O O O Si Si O O O O O Si Si O Si O O O O O Si Si Si O Si Si Si Si O O O O O O Si O O O O O O O O O O Si Si Si O O Si O O Si O O O Si O O O O O Hf O O Hf O O O O Hf O O O O O O O Hf O Hf O Hf O O Hf O O Hf Hf Hf Hf O Hf Hf O O Hf O O Hf O O O O O O Hf Hf O Hf O O O O O Hf Hf Hf O O Hf O Hf O O Hf O O O O Sn O O Sn O O Sn O O Sn O", "tags": "101101000001100010010001011001010111111110001101100101011110111010010001211112222122122111112211122211121112211212122121211121121212222212211222111111111111", "positions_angstrom": [[1.124, 6.057, 10.905], [8.428, 9.501, 7.596], [1.18, 2.545, 9.854], [9.379, 5.444, 12.189], [6.46, 1.243, 6.119], [9.472, 8.808, 11.984], [7.334, 5.438, 5.836], [0.918, 10.482, 6.633], [5.293, 10.36, 8.364], [8.407, 6.592, 6.295], [3.147, 2.494, 6.202], [7.032, 6.226, 11.181], [9.152, 8.894, 10.442], [2.041, 4.934, 6.172], [6.105, 4.55, 8.086], [6.341, 0.931, 7.712], [4.983, 10.259, 9.936], [0.314, 2.493, 8.446], [7.405, 8.448, 8.291], [2.852, 8.655, 9.666], [0.814, 1.424, 7.356], [8.409, 8.034, 5.464], [5.873, 8.886, 7.903], [4.739, 5.394, 10.078], [0.693, 5.272, 7.04], [4.098, 9.103, 10.686], [7.338, 1.351, 10.656], [3.574, 0.929, 6.248], [9.287, 2.164, 8.839], [5.317, 2.828, 9.959], [3.861, 0.274, 7.723], [3.693, 9.682, 12.121], [2.281, 0.068, 5.735], [1.353, 9.219, 9.424], [0.509, 5.415, 12.294], [8.32, 5.296, 10.982], [4.772, 5.831, 12.598], [0.262, 6.385, 9.615], [8.868, 1.358, 10.184], [7.55, 6.024, 15.003], [3.338, 9.395, 13.695], [7.872, 6.982, 7.787], [10.147, 10.115, 5.685], [5.003, 0.852, 5.449], [9.232, 10.352, 9.821], [-0.004, 8.062, 9.673], [0.218, 3.897, 7.705], [6.55, 2.721, 11.039], [1.568, 1.433, 12.543], [9.927, 5.966, 6.269], [1.153, 6.205, 8.268], [9.573, -0.19, 14.232], [7.592, 0.254, 5.459], [1.705, 9.279, 13.699], [3.555, 4.084, 8.213], [7.739, 3.814, 10.716], [5.04, 7.833, 10.866], [6.018, 2.783, 12.523], [0.836, 2.437, 11.467], [6.264, 4.364, 6.454], [5.401, 6.317, 11.225], [1.07, 10.155, 10.664], [9.295, 5.713, 9.687], [4.898, 4.13, 9.126], [9.826, 1.741, 11.481], [6.743, 2.852, 6.004], [3.355, 4.049, 6.587], [0.921, 3.852, 12.189], [0.94, 9.397, 7.837], [4.732, 4.597, 5.899], [8.635, 9.6, 5.986], [7.746, 8.373, 9.874], [4.4, 9.132, 20.436], [7.154, 4.929, 13.905], [3.165, 0.362, 18.534], [2.379, 6.275, 16.25], [4.574, 3.736, 16.988], [7.168, 0.386, 22.196], [1.87, 9.13, 20.23], [0.628, 2.132, 21.818], [7.168, 7.388, 22.208], [8.105, 9.716, 16.256], [7.168, 3.881, 22.202], [4.725, 3.886, 22.245], [4.493, 0.193, 16.906], [4.725, 7.38, 22.247], [4.404, 2.134, 20.431], [7.832, 7.384, 18.549], [8.406, 0.402, 18.602], [8.4, 3.934, 18.581], [3.122, 3.946, 18.483], [0.818, 1.502, 15.349], [5.873, 2.133, 21.825], [9.647, 9.132, 20.439], [4.415, 7.311, 16.08], [7.82, 5.171, 16.412], [7.151, 2.047, 18.035], [4.726, 0.385, 22.247], [7.119, 5.641, 20.247], [5.872, 9.132, 21.828], [0.694, 3.626, 17.903], [2.641, 7.389, 18.641], [9.83, 0.386, 16.238], [0.623, 5.633, 21.821], [1.855, 2.073, 18.103], [1.757, 9.166, 18.039], [10.277, 8.646, 17.74], [3.285, 7.382, 20.716], [5.868, 5.633, 21.828], [8.869, 7.021, 14.778], [5.912, 0.397, 18.336], [8.532, 7.384, 20.73], [3.148, 9.106, 16.614], [7.118, 9.134, 20.243], [6.902, 5.612, 18.209], [4.402, 5.634, 20.428], [9.98, 3.886, 22.249], [6.388, 7.095, 15.338], [1.922, 7.386, 22.194], [5.954, 3.724, 18.392], [9.648, 5.636, 20.435], [1.783, 5.616, 18.077], [7.244, 9.268, 18.039], [4.072, 8.116, 14.274], [3.288, 3.884, 20.713], [0.395, 8.712, 16.377], [3.487, 3.289, 13.637], [1.875, 2.135, 20.23], [5.698, 2.055, 16.492], [1.922, 3.879, 22.187], [0.41, 6.524, 15.356], [3.29, 0.383, 20.713], [8.536, 3.885, 20.728], [9.981, 0.384, 22.248], [9.651, 2.136, 20.435], [0.627, 9.13, 21.82], [-0.021, 5.985, 17.376], [8.538, 0.384, 20.725], [1.921, 0.38, 22.184], [3.17, 2.156, 16.516], [0.329, 10.195, 12.703], [1.872, 5.639, 20.234], [9.979, 7.381, 22.252], [7.124, 2.138, 20.241], [3.734, 0.265, 14.57], [2.497, 1.895, 14.454], [8.767, 2.149, 16.612], [1.063, 6.288, 13.49], [9.544, 4.058, 16.864], [5.077, 6.038, 17.631], [10.372, 4.629, 15.18], [7.73, 8.976, 14.302], [4.723, 4.921, 15.432], [5.551, 8.914, 16.915], [5.251, 4.249, 13.636], [0.681, 0.536, 17.819]]}, "run_times": ["melt and quench of 2 cells with the learned potential PET-MAD, 64 runs (156 atoms): 2,024 to 5,084 s each on 4 vCPUs (AMD EPYC, Intel Xeon).", "r²SCAN relaxation, 128 runs (156 atoms): 91 to 918 s each on 16 vCPUs (AMD EPYC, Intel Xeon).", "HSE06 single point, 4 runs (156 atoms): 401 to 711 s each on 16 vCPUs (AMD EPYC, Intel Xeon)."]}